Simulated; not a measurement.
{"formula": "Pd4Cu3Bi", "space_group": "P4/mmm", "property": "plasma frequency and Fermi velocity", "method": {"name": "r²SCAN", "program": "The DFT code and BoltzTraP2 26.3.1", "known_error": "In our tests on 28 metals, its plasma frequencies missed the measured ones by 13% in the median and were mostly too high, most of all in the magnets Fe and FeSn, at 1.7 and 2.6 times the measured."}, "notes": ["BoltzTraP2 interpolated the bands from 1071 irreducible k-points. The sums over the Fermi surface are at 300 K, without spin–orbit coupling. The plasma frequency is Drude's, unscreened. All electrons are taken to have one mean free path λ, which isn't calculated. Correlations that make electrons heavier are left out."], "values": {"plasma_frequency_eV": 4.42, "rms_fermi_velocity_1e5_m_per_s": 5.74, "resistivity_times_mean_free_path_1e-16_ohm_m2": 16.2, "lowest_plasma_frequency_eV": 4.08, "highest_plasma_frequency_eV": 5.03, "resistivity_times_mean_free_path_along_best_axis_1e-16_ohm_m2": 13.6, "resistivity_times_mean_free_path_along_worst_axis_1e-16_ohm_m2": 18.0}, "structure": {"cell": {"a": 4.089, "c": 7.101}, "sites": [["Pd", "4i", 0, 0.5, 0.2289], ["Cu", "1a", 0, 0, 0], ["Cu", "1b", 0, 0, 0.5], ["Cu", "1c", 0.5, 0.5, 0], ["Bi", "1d", 0.5, 0.5, 0.5]], "relaxed_in": "r²SCAN", "starting_structure": "a calculated one from the Alexandria database"}, "ground_state": {"method": "r²SCAN", "program": "dft", "energy_above_hull_meV_per_atom": 35, "magnetic_order": "none"}, "notes_on_the_results": {"notes": ["The plasma frequency is 4.08 eV in the ab plane and 5.03 along c, with a root mean square of 4.42. On their own k-mesh, these sums have 0.34 states per eV and atom at the Fermi level.", "The resistivity times λ is 18.0 × 10⁻¹⁶ Ω m² in the ab plane and 13.6 along c, with a harmonic mean of 16.2."]}, "run_times": {"this_property": ["r²SCAN single point with band energies, 2 runs (8 atoms, 384 k-points): 17 s (bands at 75 k-points) and 19 s (bands at 175 k-points) on 4 vCPUs (AMD EPYC).", "r²SCAN single point with band energies, 5 runs (8 atoms, 384 k-points): from 10 s (bands at 405 k-points) to 16 s (bands at 1,071 k-points) on 16 vCPUs (AMD EPYC), summing to 67 s.", "BoltzTraP2, band interpolation and Boltzmann transport, 4 runs (8 atoms, 5 bands): from 7 s (75 irreducible k-points) to 12 s (1,071 irreducible k-points) on 4 vCPUs (AMD EPYC), summing to 37 s.", "Together these used 23 vCPU-minutes."]}}